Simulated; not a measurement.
{"reaction": "GaMe2(hfac) → GaMe2 + hfac", "what": "Loss of hfac from (hexafluoroacetylacetonato)dimethylgallium as a radical, in the gas", "ligands": {"Me": "methyl", "hfac": "hexafluoroacetylacetonato"}, "about": "Each species is calculated as one uncharged molecule in vacuum, in its lowest form found, whatever its form in a real solid, liquid or vapour. Molecules are chosen to fill series, and some have never been made.", "series": ["Loss of hfac from MMe2(hfac) as a radical, in the gas", "Loss of X from GaMe2X as a radical, in the gas", "Loss of hfac from Ga(hfac)Z2 as a radical, in the gas"], "method": {"program": "The DFT code, in Gaussian basis sets, with all electrons and scalar relativity (X2C).", "structures": "Shapes, conformers and spins were searched with the learned potential OrbMol-v2. The lowest few of each spin were then relaxed in PBE0-D3(BJ), which also gave the harmonic vibrations. That used x2c-TZVPPall on C and H, and the energies' basis on other atoms.", "energies": "Single points on those structures, each with a search for lower electronic states, in x2c-TZVPPall (quadruple zeta from K on) with added diffuse functions, and with no counterpoise correction. Open shells are unrestricted, and so is a singlet where that lowers it. Each species has the spin that is lowest in ωB97M-V, which is the main method. ωB97M(2) is a double hybrid.", "CCSD(T)": "On restricted Hartree–Fock orbitals, in x2c-TZVPPall, plus MP2's change on going to x2c-QZVPPall with added diffuse functions. Hf to Hg instead have cc-pwCVTZ-PP and cc-pwCVQZ-PP, with core potentials. The valence is correlated, with any shells just under it, and the rest is frozen. It isn't extrapolated to a complete basis.", "thermal_terms": "An ideal gas at 1 bar, of rigid rotors with PBE0-D3(BJ)'s unscaled harmonic vibrations. The entropy of modes under about 100 cm⁻¹ is damped by Grimme's formula. Only one conformer counts, so entropies and free energies of floppy molecules are rough. All the methods share these terms, and the spin–orbit shift.", "charges_and_bond_orders": "Intrinsic charges and spin populations come from the DFT code's own form of intrinsic atomic orbitals, and bond orders are Wiberg–Mayer indices in similar orbitals.", "spin_orbit_coupling": "Only degenerate radicals' first-order lowering is counted, from their PBE0 orbitals, or for a free atom from the DFT code's built-in PBE atom."}, "check_against_measurements": "This reaction counts as unchecked, as the check had too few cases like it. On 36 measured main-group bond enthalpies (nearly all to H, halogens or alkyls, and none of them to Ga or In), ωB97M-V is off by a mean of 10 kJ/mol (3.1%), and passes the marks that were set beforehand.", "check_of_the_search": "Of 139 random reactions that were searched again, with 2.5 times the effort and other random starts, 0 of 263 species and 2 of 32 saddles came out over 4 kJ/mol lower. The largest fall in a barrier was 41 kJ/mol (13%). The reaction enthalpies moved by a mean of 0.1 kJ/mol (0.04%). That leaves out 1 whose repeat hadn't ended.", "products_less_reactants": {"enthalpy_at_298_K_kJ_per_mol": {"ωB97M-V": 473.7, "PBE0-D3(BJ)": 466.7, "r²SCAN-D4": 469.7, "ωB97M(2)": 482.8, "CCSD(T)": 480.7}, "agreement": "The 5 values agree on its sign. They span 16 kJ/mol, or 3% of ωB97M-V's.", "its_parts_kJ_per_mol": {"ωB97M-V electronic energy": 488.0, "spin–orbit shift": 0.0, "PBE0-D3(BJ) zero-point energy": -16.2, "heating to 298 K": 2.0}, "PBE0-D3(BJ)_entropy_at_298_K_J_per_mol_K": 213, "ωB97M-V_Gibbs_energy_at_1_bar_kJ_per_mol": {"298 K": 410, "500 K": 366, "700 K": 322}, "D3(BJ)_dispersion's_part_of_PBE0's_value_kJ_per_mol": 11.7}, "the_broken_bond_in_PBE0-D3(BJ)": {"ligand": "hfac", "binds": "by 2 of its 2 possible donor atoms", "distances_Å": {"Ga–O": [1.995, 1.995]}, "sum_of_those_bonds'_orders": 0.87, "ligand's_intrinsic_charge_e": -0.44, "ligand's_Bader_charge_e": -0.75, "electronic_energy_to_part_the_unrelaxed_fragments_kJ_per_mol": 523, "their_relaxation_afterwards_kJ_per_mol": {"the rest": -11, "the ligand": -32}}, "ceilings_on_the_rate": {"method": "A rough ceiling, as no path was searched: the equilibrium constant, times the rate at which the two products would rejoin if every collision of hard spheres 5 Å across did so, and at most kT/h. A barrier to rejoining, a change of spin or the need to line up makes the real rate lower, perhaps by powers of ten. It's the forward rate alone, in the high-pressure limit, so a small molecule at a reactor's pressure can be far slower, and a surface far faster. The rates aren't checked against measurements, and an error of 10 kJ/mol changes one 8-fold at 300 °C. The methods share their entropies, whose error can be tenfold too, and isn't in the spread.", "200 °C": {"log10_of_the_rate_per_s": {"ωB97M-V": -31.4, "PBE0-D3(BJ)": -30.6, "r²SCAN-D4": -30.9, "ωB97M(2)": -32.4, "CCSD(T)": -32.1}, "spread_across_methods_in_powers_of_ten": 1.8, "in_ωB97M-V": {"set_by": "the products' parting", "ΔH_kJ_per_mol": 473, "log10_of_the_prefactor_of_exp(−ΔH/RT)_per_s": 20.8}}, "300 °C": {"log10_of_the_rate_per_s": {"ωB97M-V": -22.2, "PBE0-D3(BJ)": -21.6, "r²SCAN-D4": -21.9, "ωB97M(2)": -23.1, "CCSD(T)": -22.9}, "spread_across_methods_in_powers_of_ten": 1.5, "in_ωB97M-V": {"set_by": "the products' parting", "ΔH_kJ_per_mol": 472, "log10_of_the_prefactor_of_exp(−ΔH/RT)_per_s": 20.8}}, "400 °C": {"log10_of_the_rate_per_s": {"ωB97M-V": -15.8, "PBE0-D3(BJ)": -15.3, "r²SCAN-D4": -15.5, "ωB97M(2)": -16.5, "CCSD(T)": -16.4}, "spread_across_methods_in_powers_of_ten": 1.2, "in_ωB97M-V": {"set_by": "the products' parting", "ΔH_kJ_per_mol": 471, "log10_of_the_prefactor_of_exp(−ΔH/RT)_per_s": 20.7}}}, "species": [{"species": "GaMe2(hfac)", "name": "(hexafluoroacetylacetonato)dimethylgallium", "formula": "C7H7F6GaO2", "spin": "singlet", "starts_relaxed": {"by the learned potential": 24, "by DFT, until clearly higher": 2}, "in_PBE0-D3(BJ)": {"bonds_to_the_centre": [{"ligand": "Me", "count": 2, "distances_Å": {"Ga–C": 1.941}, "bond_order": 0.88, "relaxed_force_constant_N_per_m": 248, "ligand's_intrinsic_charge_e": -0.29}, {"ligand": "hfac", "count": 1, "binds": "by 2 of its 2 possible donor atoms", "distances_Å": {"Ga–O": [1.995, 1.995]}, "sum_of_those_bonds'_orders": 0.87, "ligand's_intrinsic_charge_e": -0.44}], "angles_degrees": {"C–Ga–C": [136], "C–Ga–O": [106], "O–Ga–O": [90]}, "centre's_charge_e": {"intrinsic": 1.02, "Bader": 1.54}, "dipole_moment_D": 0.76, "highest_filled_level_eV": -7.69, "orbital_gap_eV": 4.7, "zero_point_energy_kJ_per_mol": 366.3, "entropy_at_298_K_J_per_mol_K": 571, "strongest_harmonic_infrared_bands_[cm⁻¹,km/mol]": [[1203, 491], [1242, 523], [1281, 460], [1538, 291], [1715, 491]], "atoms_Å": "Ga 0.000 0.000 0.000; C -0.410 -0.657 -1.780; H -0.068 0.051 -2.536; H -1.485 -0.797 -1.902; H 0.079 -1.615 -1.960; C -0.268 -0.647 1.811; H 0.236 -1.604 1.957; H 0.131 0.066 2.533; H -1.330 -0.788 2.017; F 0.171 5.301 0.005; C -0.632 4.238 0.029; F -1.446 4.311 -1.022; F -1.370 4.304 1.135; C 0.146 2.911 -0.002; O -0.597 1.904 0.019; C 1.536 2.952 -0.050; C 2.299 1.789 -0.084; C 3.832 1.912 -0.143; F 4.244 3.179 -0.141; F 4.290 1.331 -1.251; F 4.377 1.300 0.906; O 1.901 0.603 -0.075; H 2.033 3.907 -0.064"}}, {"species": "GaMe2", "name": "dimethylgallium", "formula": "C2H6Ga", "spin": "doublet", "⟨S²⟩_in_ωB97M-V": 0.752, "starts_relaxed": {"by the learned potential": 16, "by DFT, until clearly higher": 1}, "in_PBE0-D3(BJ)": {"bonds_to_the_centre": [{"ligand": "Me", "count": 2, "distances_Å": {"Ga–C": 1.987}, "bond_order": 0.91, "relaxed_force_constant_N_per_m": 194, "ligand's_intrinsic_charge_e": -0.29}], "angles_degrees": {"C–Ga–C": [119]}, "centre's_charge_e": {"intrinsic": 0.59, "Bader": 0.81}, "centre's_intrinsic_spin_population": 0.76, "dipole_moment_D": 0.6, "highest_filled_level_eV": -4.92, "orbital_gap_eV": 3.0, "zero_point_energy_kJ_per_mol": 183.1, "entropy_at_298_K_J_per_mol_K": 323, "strongest_harmonic_infrared_bands_[cm⁻¹,km/mol]": [[501, 15], [542, 47], [774, 46], [3034, 21], [3117, 23]], "atoms_Å": "Ga 0.000 0.000 0.000; C -1.288 1.513 0.033; H -2.284 1.221 0.361; H -0.901 2.288 0.702; H -1.352 1.936 -0.973; C 1.880 0.365 -0.533; H 2.501 -0.528 -0.547; H 2.306 1.087 0.170; H 1.880 0.819 -1.527"}}, {"species": "hfac", "name": "the neutral radical of the hexafluoroacetylacetonato ligand", "formula": "C5HF6O2", "smiles": "[O]C(=CC(=O)C(F)(F)F)C(F)(F)F", "spin": "doublet", "⟨S²⟩_in_ωB97M-V": 0.775}], "run_times": ["search over shapes, conformers and spins, with the learned potential OrbMol-v2, 3 runs (9 to 23 atoms): 27 to 211 s each on 4 vCPUs (AMD EPYC).", "PBE0-D3(BJ) relaxations and vibrations, in the DFT code (23 atoms): 369 s on 16 vCPUs (AMD EPYC).", "single points in four functionals, with PBE0's charges and bond orders, in the DFT code (23 atoms): 136 s on 16 vCPUs (AMD EPYC).", "PBE0-D3(BJ) relaxations and vibrations, in the DFT code (9 atoms): 87 s on 4 vCPUs (AMD EPYC).", "single points in four functionals, with PBE0's charges and bond orders, in the DFT code (9 atoms): 61 s on 4 vCPUs (AMD EPYC).", "PBE0-D3(BJ) relaxations and vibrations, in the DFT code (14 atoms): 222 s on 8 vCPUs (AMD EPYC).", "single points in four functionals, with PBE0's charges and bond orders, in the DFT code (14 atoms): 73 s on 8 vCPUs (AMD EPYC).", "CCSD(T) in a triple-zeta basis, and MP2 in a quadruple-zeta one, in the DFT code (23 atoms): 41 s on one H200.", "CCSD(T) in a triple-zeta basis, and MP2 in a quadruple-zeta one, in the DFT code (9 atoms): 42 s on 8 vCPUs (AMD EPYC).", "CCSD(T) in a triple-zeta basis, and MP2 in a quadruple-zeta one, in the DFT code (14 atoms): 47 s on one H100.", "PBE0-D3(BJ) single points of the two unrelaxed fragments, in the DFT code (14 atoms): 28 s on 8 vCPUs (AMD EPYC)."]}